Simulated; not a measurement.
{"formula": "SrO", "space_group": "Fm-3m", "property": "the gap's shift by zero-point motion and by warming, and its slope", "method": {"name": "the gap with temperature, starting from the crystal as relaxed in r²SCAN", "program": "VASP 6.6.1; our DFT code; the learned potential PET-OMAD; the learned potential PET-MAD", "settings": {"functional": "r2SCAN"}, "run_in": "r²SCAN", "by_quantity": ["band gap: r²SCAN's gap plus its shift to 300 K, by r²SCAN's harmonic phonons, and in part a learned potential's expansion of a structure that it relaxed and DFT didn't", "slope of the gap with temperature, zero-point shift of the gap: r²SCAN's harmonic phonons, and in part a learned potential's expansion of a structure that it relaxed and DFT didn't"], "in_general": "Second-order perturbation theory (Allen, Heine and Cardona, non-adiabatic) shifts the ground state's band edges by PBEsol's or r²SCAN's harmonic phonons, corrected for long polar waves. Thermal expansion comes from a learned potential, which relaxes the crystal itself, and its effect from the ground state's method. Anharmonicity, spin–orbit coupling and excitons are omitted. PBE's zero-point shifts mostly lie within 25% of measured ones (Miglio and others, 2020), and slopes are usually too gentle. A run that names no functional takes r²SCAN where the tool allows that for the crystal, and otherwise PBEsol. In our tests on 15 crystals, r²SCAN's zero-point shifts were 40% over measured ones at the median. PBEsol's shifts are ABINIT's or Quantum ESPRESSO 7.5's, with our own pseudopotentials. r²SCAN's are VASP's, from displaced supercells. Our scripts join the sums and work out α, the expansion, supercells' force constants and, outside ABINIT, the longest waves."}, "caution": "Some of these results are doubtful; see the notes after them.", "values": {"zero-point_shift_of_the_gap_with_r²SCAN's_phonons_in_meV": -352, "shift_of_the_gap_at_300_K_from_the_static_crystal's_with_r²SCAN's_phonons_in_meV": -397, "change_of_the_gap_with_temperature_near_300_K_with_r²SCAN's_phonons_in_meV/K": -0.379, "change_of_the_gap_with_temperature_near_300_K_at_a_fixed_lattice_with_r²SCAN's_phonons_in_meV/K": -0.389, "zero-point_shift_of_the_gap_at_a_fixed_lattice_with_r²SCAN's_phonons_in_meV": -355, "shift_of_the_gap_at_300_K_at_a_fixed_lattice_with_r²SCAN's_phonons_in_meV": -402, "band_gap_at_300_K_with_r²SCAN's_phonons_in_eV": 3.4, "Fröhlich_coupling_α_of_the_more_strongly_coupled_carrier_with_r²SCAN's_phonons": 4.3}, "structure": {"cell": {"a": 5.16}, "sites": [["Sr", "4a", 0, 0, 0], ["O", "4b", 0.5, 0.5, 0.5]], "relaxed_in": "r²SCAN", "starting_structure": "a measured one from the Crystallography Open Database"}, "notes_on_the_results": {"notes": ["The gap with temperature, by the non-adiabatic theory of Allen, Heine and Cardona in VASP, with r²SCAN's electrons and harmonic phonons in the ground state's own cell. Between the ground state's band edges this calculation has a gap of 3.80 eV.", "At a fixed lattice, zero-point motion moves the valence edge (at Γ) by +230 meV and the conduction edge (at X) by −124, and so the gap by −355. At 300 K these are +277, −125 and −402 meV.", "For comparison, the long-range field of polar phonons alone would bind a hole by 253 meV (α = 4.3, with ⟨√m⟩² = 1.6 electron masses), and an electron by 148 meV (α = 2.5, with ⟨√m⟩² = 0.55 electron masses). That is Fröhlich's αħω, with ε∞ = 3.5, ε₀ = 16.2 and a mean polar phonon of 59 meV. The Born charges and ε∞ are by perturbation theory in our DFT code, with r²SCAN.", "The phonons' mean energy is 28 meV. The atoms' root mean square displacements along one axis at 0 and 300 K are, in pm: O 6.1 and 8.7; Sr 3.9 and 7.7.", "The thermal expansion is by the quasi-harmonic approximation to first order, in the learned potential PET-OMAD, on a structure that the potential relaxed and DFT didn't. Put on the ground state's own cell, it changes the volume by +0.66% at 0 K and +1.47% at 300 K. In r²SCAN that moves the gap by +2 and +5 meV, with a slope of +0.010 meV/K near 300 K. A second learned potential, PET-MAD, gives its own expansion, likewise of a structure that it relaxed, by which the gap in r²SCAN moves by +2 and +4 meV, with a slope of +0.009 meV/K. Such potentials' expansions are typically 10 to 20% off measurement.", "In all, the gap lies −352 meV from the static crystal's at 0 K, and −397 meV at 300 K. Near 300 K it changes by −0.379 meV/K: −0.389 by vibrations and +0.010 by expansion. With r²SCAN's static gap of 3.80 eV, that leaves 3.40 eV at 300 K.", "The phonons were calculated in one supercell, of 54 atoms and with one wave vector for its electrons, and interpolated to a mesh of 32×32×32, with a correction for longer polar waves. Halving that mesh moves the shifts at 0 and 300 K by 8 and 11 meV, and the slope by 0.03 meV/K. The sum's broadening, of 20 meV, makes the polar phonons' part of the slope a tenth or two too steep."], "on_the_method": {"caveats": ["A second learned potential, PET-MAD, gives its own expansion, likewise of a structure that it relaxed, by which the gap in r²SCAN moves by +2 and +4 meV, with a slope of +0.009 meV/K. Such potentials' expansions are typically 10 to 20% off measurement."]}}, "run_times": {"this_calculation": ["Our DFT code, r²SCAN single point, 8 runs (2 atoms): from 1 s (7×7×7 k-mesh) to 4 s (10×10×10 k-mesh) on 4 vCPUs (Intel Xeon), summing to 18 s.", "Our DFT code, r²SCAN DFPT permittivity and Born charges with their ground state (2 atoms, 7×7×7 k-mesh, 8×8×8 k-mesh for the field's response in a reduced basis): 13 s on 4 vCPUs (Intel Xeon).", "The learned potential PET-OMAD, relaxation, and quasi-harmonic phonons in supercells (2-atom unit cell): 21 s on 4 vCPUs (AMD EPYC).", "Our DFT code, r²SCAN single point with band energies, 10 runs (2 atoms): from 1 s to 6 s (both of those: 7×7×7 k-mesh, bands at 29 k-points) on 4 vCPUs (Intel Xeon), summing to 28 s.", "The learned potential PET-MAD, relaxation, and quasi-harmonic phonons in supercells (2-atom unit cell): 29 s on 4 vCPUs (AMD EPYC)."]}}